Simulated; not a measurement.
{"formula": "W2MoSe6", "space_group": "P3m1", "property": "piezoelectric response", "method": {"name": "r²SCAN+rVV10, from the Berry phases and stresses of strained cells, the Born charges and the vibrations at Γ, at 0 K, with the response to a field in r²SCAN", "program": "dft", "known_error": "In our tests of r²SCAN on three crystals like wurtzite, d₃₃ was 2 to 20% from the measured one, and a soft crystal's coefficients, or those whose electrons' and atoms' parts largely cancel, can be much further off."}, "notes": ["The coefficients are the independent ones of one domain, in Voigt's notation, with x along a and y in the plane of a and b. e is for a held strain, and d for a free crystal. Both change sign in the inverted crystal.", "The values leave out spin–orbit coupling.", "The remaining notes are on the crystal's structure and ground state.", "The gap in r²SCAN+rVV10 is typically 20 to 30% too narrow, by our tests."], "caution": "Some of these results are doubtful; see the notes after them.", "structure": {"cell": {"a": 3.301, "c": 20.304}, "sites": [["W", "1a", 0, 0, 0], ["W", "1b", "1/3", "2/3", 0.3237], ["Mo", "1a", 0, 0, 0.6469], ["Se", "1a", 0, 0, 0.2417], ["Se", "1a", 0, 0, 0.4057], ["Se", "1b", "1/3", "2/3", 0.082], ["Se", "1b", "1/3", "2/3", 0.5652], ["Se", "1b", "1/3", "2/3", 0.7286], ["Se", "1b", "1/3", "2/3", 0.918]], "relaxed_in": "r²SCAN+rVV10", "starting_structure": "a calculated one from the Alexandria database"}, "values": {"largest_longitudinal_e_C_per_m2": null, "largest_longitudinal_d_pC_per_N": null, "largest_shear_d_pC_per_N": null, "size_of_hydrostatic_d_pC_per_N": null, "largest_longitudinal_g_mV_m_per_N": null, "largest_thickness_coupling_k2_percent": null, "largest_shear_thickness_coupling_k2_percent": null, "largest_clamped_film_e31f_C_per_m2": null, "largest_harvesting_figure_GPa": null, "e_C_per_m2": null, "d_pC_per_N": null}, "ground_state": {"method": "r²SCAN+rVV10", "program": "dft", "energy_above_hull_meV_per_atom": 11, "magnetic_order": "none"}, "notes_on_the_results": {"notes": ["No reliable coefficients were found. With the atoms free, the lowest eigenvalue of the elastic constants, which counts a shear's constant twice, is −279.1 GPa, and still −13.6 GPa with the vibrations and strains stiffened by their likely error, so in this method the structure is mechanically unstable. The lowest eigenvalue belongs to the strain ε₄, with x along a and y in the plane of a and b. What the strained cells gave in r²SCAN+rVV10 follows. Those numbers are for a cell that is held in this shape, and don't count as results. Elastic constants, with the atoms free and no field: C₁₁ = 192, C₁₂ = 41.5, C₁₃ = 8.8, C₃₃ = 42.4, C₄₄ = −140 and C₁₄ = 0.0 GPa. Piezoelectric stress coefficients, with x along a and y in the plane of a and b: e₁₅ = 0.01, e₂₂ = −0.17, e₃₁ = 0.00 and e₃₃ = 0.00 C/m².", "The lowest vibration at Γ, at 5 cm⁻¹, is too near zero to tell whether the crystal would distort.", "The remaining notes are on the crystal's structure and ground state.", "The crystal lies 11 meV per atom above another structure of this formula, one from our own calculations in space group Cmcm."]}, "run_times": {"this_property": ["r²SCAN+rVV10 finite-difference Γ-point phonons with their ground state (9 atoms, 144 k-points): 47 s on 16 vCPUs (AMD EPYC).", "r²SCAN DFPT permittivity and Born charges with their ground state (9 atoms, 144 k-points, further k-points of its own for the field's response): 27 s on 16 vCPUs (AMD EPYC).", "r²SCAN+rVV10 single point with Berry-phase polarisation, 5 runs (9 atoms, 200 k-points): 33 to 69 s each on 4 vCPUs (Intel Xeon), summing to 4.9 min.", "Together these used 39 vCPU-minutes."]}}